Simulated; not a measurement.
{"formula": "Sr5SeS4", "space_group": "C2/m", "property": "point defect", "of": {"defect": "N on Se's site"}, "method": {"name": "r²SCAN+rVV10 supercell at one k-point, searched from several starting structures in PBEsol, corrected for its size, and set against HSE06's band edges", "program": "VASP 6.6.1, with our DFT code for the band edges and the permittivity, and pydefect 0.10.1 for the correction", "known_error": "Twenty-four acceptors' levels were 0.26 eV from measured ones on average, and mostly too deep; formation energies were 0.5 eV off for Schottky and Frenkel pairs, nearly all in halides, and a like calculation of neutral oxygen vacancies was 0.8 eV off."}, "notes": ["Charges from +1 to −1 were calculated, in a supercell of 50 atoms whose images lie 10.5 Å apart. There, at one mean-value k-point, away from Γ, VASP relaxed ten defect structures with PBEsol, and then, with r²SCAN+rVV10, the best at each charge that the defect held. A relaxation stops, often at its first step in the second functional, once it is predicted to gain under 4 meV more in the first or 8 meV in the second, and that gain is counted. One that runs out of steps may have up to 50 meV left. The size correction (after Kumagai and Oba) uses a static permittivity of 10.3.", "Each charge's spin was chosen at a k-point that splits degenerate levels, and in PBEsol unless another came close there, so a higher one may be the true one. Only the nearest neighbours are listed, so longer bonds may be left out. HSE06 often makes so wide a gap too narrow, by a few tenths of an eV or, in the widest, by over 2 eV, so levels may lie further from one edge or both than is given, and one just inside the true gap may be missed. The edges' error also passes into the formation energies of charged states, and of those with a shallow or localised carrier.", "The remaining notes are on the crystal's structure and ground state.", "The gap in r²SCAN+rVV10 is typically 20 to 30% too narrow, by our tests."], "values": {"host_band_gap_eV": 3.29, "stable_charges": [1, 0, -1], "transition_levels": [{"charges": "+1/0", "above_valence_band_eV": 0.61, "below_conduction_band_eV": 2.68}, {"charges": "0/-1", "above_valence_band_eV": 1.68, "below_conduction_band_eV": 1.61}], "formation_energy_with_fermi_level_at_valence_band_top_eV": {"+1": 0.82, "0": 1.43, "-1": 3.11}, "formation_energy_with_fermi_level_in_mid_gap_eV": 1.43, "growth_for_these_energies": {"favours_the_defect": "most", "chemical_potentials_from_elements_at_0_K_eV": {"N": -1.03, "Se": -4.21}, "in_equilibrium_with": ["N₂ gas at 1000 K and 1 bar", "solid SrSe from the Materials Project", "solid Sr₂N from the Materials Project"]}, "unpaired_electrons": {"+1": 2, "0": 1, "-1": 0}, "capture_of_a_carrier": {"charge_before": -1, "captures": "hole", "zero_phonon_line_eV": 1.68, "relaxation_energy_eV": 0.76, "mean_phonon_energy_meV": 21, "huang_rhys_factor": 36.5, "classical_barrier_to_nonradiative_capture_eV": 0.28, "emission_peak_if_radiative_eV": 0.92, "emission_width_at_300_K_eV": 0.48}}, "structure": {"cell": {"a": 14.216, "b": 4.285, "c": 10.502, "beta": 119.5}, "sites": [["Sr", "2a", 0, 0, 0], ["Sr", "4i", 0.2019, 0, 0.8045], ["Sr", "4i", 0.3969, 0, 0.6034], ["Se", "2c", 0, 0, 0.5], ["S", "4i", 0.2007, 0, 0.2981], ["S", "4i", 0.4008, 0, 0.0996]], "relaxed_in": "r²SCAN+rVV10", "starting_structure": "a calculated one from the Alexandria database"}, "ground_state": {"method": "r²SCAN+rVV10", "program": "our DFT code", "energy_above_hull_meV_per_atom": 5, "magnetic_order": "none"}, "notes_on_the_results": {"notes": ["Aligned by the mean electrostatic potential, HSE06's valence-band top lies 0.37 eV below r²SCAN+rVV10's, and its conduction-band bottom 0.21 eV above r²SCAN+rVV10's, whose gap is 2.71 eV with the supercell's settings. Unless it is said below, a deep level stays put while those edges move, so its depth changes by that edge's shift.", "At a charge of −1, it has 6 Sr at 2.74 Å, where Se had 6 Sr at 3.08 Å. At a charge of 0, with one unpaired electron and 91% of the atoms' spin on one N, it has 6 Sr at 2.87 to 2.92 Å, where Se had 6 Sr at 3.08 Å. At a charge of +1, with two unpaired electrons and 92% of the atoms' spin on one N, it has 6 Sr at 3.06 to 3.10 Å, where Se had 6 Sr at 3.08 Å.", "These energies put the crystal 5 meV per atom above its competing phases of other formulas, which is within the functional's error, so it is taken as level with them, which narrows the chemical potentials' range or fixes them.", "At a charge of −1 the defect can capture a hole from the valence-band top, which frees 1.68 eV. The atoms then move, by 3.8 amu^½ Å in mass-weighted distance, and give 0.76 eV to phonons, so the emission peaks at 0.92 eV. Of that relaxation, 0.24 eV is the correction for the cell's size, mostly for the ions' polarisation beyond it. The motion and its forces are only those within the cell. By the forces that set off that motion, the phonons' mean energy is 21 meV, and so the Huang–Rhys factor is 37. That makes the band 0.30 eV wide at half its height in the cold, and 0.48 eV at 300 K. The two states' parabolas cross 0.28 eV up, which is the classical barrier to capture without light. Any error in HSE06's gap passes into these energies. Stiff modes rule the phonons' mean energy, so the Huang–Rhys factor is a lower bound. In our tests in GaN, this method's emission peaks were 0.15 to 0.9 eV too low.", "N₂ is taken as no richer than at 1000 K and 1 bar, and all else is at 0 K. With the Fermi level less than 0.18 eV below the conduction-band bottom its energy is below zero, so it would form until it had pushed the Fermi level back."]}, "run_times": {"this_property": ["Our DFT code, r²SCAN single point, 2 runs (10 atoms): 6 s (36 k-points) and 16 s (144 k-points) on 4 vCPUs (AMD EPYC).", "Our DFT code, r²SCAN single point with band energies (10 atoms, 36 k-points, bands at 86 k-points): 8 s on 16 vCPUs (AMD EPYC).", "Our DFT code, r²SCAN single point with band energies (10 atoms, 36 k-points, bands at 33 k-points): 13 s on 4 vCPUs (AMD EPYC).", "Our DFT code, HSE06 single point with band energies (10 atoms, 36 k-points, bands at 1 k-point): 43 s on 16 vCPUs (Intel Xeon).", "Our DFT code, r²SCAN single point with band energies (10 atoms, 81 k-points, bands at 4 k-points): 12 s on 4 vCPUs (Intel Xeon).", "Our DFT code, r²SCAN DFPT Γ-point phonons, permittivity and Born charges with their ground state (10 atoms, 36 k-points, further k-points of its own for the field's response): 22 s on 16 vCPUs (Intel Xeon).", "pydefect, finite-size charge corrections, 10 runs: 2 to 4 s each on 4 vCPUs (AMD EPYC), summing to 26 s.", "Its runs, timed or not, include those on the perfect crystal, and any on an element, but not those behind its hull of competing phases."]}}